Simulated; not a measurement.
{"property": "XPS core-level shifts at a defect", "host": "wurtzite ZnO", "formula": "ZnO", "space_group": "P6_3mc", "defect": "Li on a site of Zn next to S on a site of O", "symbol": "Li_Zn–S_O(-1)", "charge": -1, "series": ["Core-level shifts of Li in wurtzite ZnO", "Core-level shifts of S in wurtzite ZnO", "Core-level shifts of the host's atoms around a guest on a site of Zn next to S on a site of O in wurtzite ZnO"], "method": "Every value is calculated by DFT, and not measured, in the plane-wave PAW program VASP 6.6.1. The cell has 140 sites, on a lattice from r²SCAN in our DFT code, with one mean-value k-point, a cutoff of 410 eV, a finer grid for the density than usual and the PAW files Li_GW, O, S_GW and Zn. The start is the lowest state of this charge in an earlier search of many sites, shapes and spins, in r²SCAN and HSE06. Its relaxation is in the meta-GGA r²SCAN, as a closed shell. That state's bonds, charges and core levels are used to choose at most three atoms, within 5.5 Å of the defect. On that structure, r²SCAN, the screened hybrid HSE06 and the GGA PBEsol give each one's binding energy as the difference of two total energies (ΔSCF), without and with a whole core hole. Its electron leaves the cell, the valence electrons relax, and the atoms and the other core electrons are held. The hole has no spin, and there is no spin–orbit coupling. Such an energy holds a constant of the PAW file, so only its shift is given, from a reference in the same supercell. Our own code aligns each cell with the perfect one by its far atoms' core levels, and takes out the potential of a charged defect's images, as Kumagai and Oba's point charges (Phys. Rev. B 89, 195205) in the crystal's calculated static permittivity. Bader charges are from critic2, with the smooth valence density summed in the whole density's basins, so they can differ from all-electron ones. The warm-ups start from neutral atoms' density, which in a charged cell draws a harmless warning from VASP's mixer (BRMIX).", "definitions": "A positive shift is to a higher binding energy. It's that between two peaks of one sample, with one Fermi level, in the limit of few defects. A defect that moves the Fermi level also moves all the peaks together, which isn't counted. A charged defect's own potential is counted, with no screening by free carriers or by a nearby defect of the other sign. The initial-state part is from the Kohn–Sham core level in the ground state, and the screening part is the rest, which is negative where the electrons screen the hole better than at the reference. The final state is the one that an SCF with a closed shell reached, and there are no satellites, widths or intensities. Few atoms lie beside a dilute defect, so a shift doesn't show that its peak could be seen. A small v is a vacancy.", "lab_check": "This method missed its lab check, whose mark was a mean miss of 25%. On 36 shifts of a host's atom with one or two known bonds changed, r²SCAN's mean miss was 0.63 eV, or 56% of the measured shifts' mean size (59% in HSE06 and 52% in PBEsol). Of the 34 that were measured at 0.3 eV or more, it gave 33 the right sign and 1 almost no shift, but it gave the smaller shift of Si–H in silicon the wrong sign. All are lines of O, C, Si, Ge or As, so no metal's line was checked, and none was measured at a lone defect in a bulk crystal. They are of the same bond at a surface, at an interface or in a film, where its strain, screening and charge differ. Our shift was too large in 13 of the 14 where our defect was charged (mostly O–H), and too small in 15 of the 22 where it was neutral. On 6 shifts between two forms of a guest, mostly in heavily doped or implanted samples, r²SCAN's mean miss was 2.55 eV (89%), with every sign right. Most of that miss is from two shifts in SiO₂ between forms of opposite charge, which it made about 2.5 times too large.", "known_error": "In our tests in r²SCAN, a cell about twice as large moved 35 shifts at 16 charged defects by a mean 0.02 eV (1.5% of their mean size) and at most 0.08, and 12 shifts at 6 neutral ones by a mean 0.04 eV (6%) and at most 0.15, at a deep defect in silicon. A cutoff of 600 eV with harder PAW files for the light elements moved 20 shifts by a mean 0.01 eV (0.7%). Like atoms' core levels in the perfect cells differ by up to 0.04 eV, and mostly by under 0.01, so a shift of under 0.1 eV means little. Searching 61 defects again, with three times the random moves, found a lower state at 7 of their 183 stable charges (4%).", "notes": ["In our tests on a few gas molecules, the frozen core of this PAW file for S made S 2p shifts about 6% larger than all-electron ΔSCF's in PySCF."], "lines": [{"line": "Li 1s", "atom": "Li1", "which": "the defect's own Li", "neighbours_in_r²SCAN": "3 O at 1.93 to 1.94 Å and 1 S at 2.27 Å", "Bader_charge_in_r²SCAN_e": 0.84, "against": "the line of Li_Zn(-1) in the same crystal", "shift_eV": {"r²SCAN": -0.08, "HSE06": -0.11, "PBEsol": -0.1}, "agreement_between_methods": "The three methods don't settle the sign, as at least one is within 0.1 eV of zero. They span 0.03 eV.", "parts_in_r²SCAN_eV": {"initial_state": 0.18, "screening": -0.26}, "alignment_and_images_included_in_r²SCAN_eV": 0.09, "reference_sites_in_r²SCAN": [{"neighbours": "4 O at 1.97 to 1.98 Å", "Bader_charge_e": 0.86}]}, {"line": "S 2p", "atom": "S2", "which": "the defect's own S", "neighbours_in_r²SCAN": "3 Zn at 2.22 to 2.23 Å and 1 Li at 2.27 Å", "Bader_charge_in_r²SCAN_e": -1.02, "against": "the line of S_O(0) in the same crystal", "shift_eV": {"r²SCAN": -0.9, "HSE06": -0.92, "PBEsol": -0.85}, "agreement_between_methods": "The three methods agree on the sign. They span 0.07 eV, or 8% of their mean size.", "parts_in_r²SCAN_eV": {"initial_state": -0.92, "screening": 0.02}, "alignment_and_images_included_in_r²SCAN_eV": -0.41, "reference_sites_in_r²SCAN": [{"neighbours": "4 Zn at 2.24 to 2.25 Å", "Bader_charge_e": -0.98}]}, {"line": "Zn 2p", "atom": "Zn8", "which": "the Zn whose bonds the defect changes most, or one of several such, which is on or near a site of its own, 2.2 Å from the nearest part of the defect", "neighbours_in_r²SCAN": "3 O at 1.97 to 1.98 Å and 1 S at 2.23 Å", "Bader_charge_in_r²SCAN_e": 1.18, "against": "the line of Zn in the perfect crystal", "shift_eV": {"r²SCAN": -0.34, "HSE06": -0.38, "PBEsol": -0.32}, "agreement_between_methods": "The three methods agree on the sign. They span 0.06 eV, or 17% of their mean size.", "parts_in_r²SCAN_eV": {"initial_state": -0.01, "screening": -0.33}, "alignment_and_images_included_in_r²SCAN_eV": -0.32, "reference_sites_in_r²SCAN": [{"neighbours": "4 O at 1.97 to 1.98 Å", "Bader_charge_e": 1.27}]}], "structure_in_r²SCAN": {"shape": "One Li lies 0.45 Å from a 4-fold site of Zn, with 3 O at 1.93 to 1.94 Å and 1 S at 2.27 Å. One S lies on a 4-fold site of O, with 3 Zn at 2.22 to 2.23 Å and 1 Li at 2.27 Å. Those two atoms are 2.27 Å apart.", "largest_force_eV_per_Å": 0.03, "triplet_above_the_closed_shell_at_this_structure_and_k_point_eV": 2.04, "nearest_and_most_shifted_atoms": {"columns": "atom, x, y and z (Å from the defect's middle), Bader charge (e), and initial-state shift (eV; Li 1s, O 1s, S 2p and Zn 2p) from its own site in the perfect crystal, or for one of the defect's own atoms from its reference", "rows": ["Li1 0.000 -1.071 0.376 +0.84 +0.18", "S2 0.000 1.071 -0.376 -1.02 -0.92", "O3 1.652 -1.684 -0.408 -1.30 -1.07", "O4 -1.653 -1.684 -0.409 -1.30 -1.08", "O5 0.000 -0.717 2.279 -1.30 -1.11", "Zn6 1.770 2.231 0.287 +1.17 +0.01", "Zn7 -1.771 2.230 0.287 +1.17 +0.00", "Zn8 0.000 1.203 -2.597 +1.18 -0.01", "Zn9 1.629 -3.499 0.224 +1.26 -0.46", "Zn10 -1.632 -3.499 0.224 +1.26 -0.46", "Zn11 1.617 -1.602 2.820 +1.27 -0.49", "Zn12 -1.618 -1.603 2.820 +1.27 -0.49", "Zn13 -0.001 1.169 2.717 +1.28 -0.47", "Zn14 1.574 -1.577 -2.336 +1.27 -0.46", "Zn15 -1.575 -1.578 -2.337 +1.27 -0.47", "Zn16 3.163 -0.655 0.201 +1.27 -0.47", "Zn17 -3.164 -0.656 0.201 +1.27 -0.47", "O18 -0.001 -0.699 -3.133 -1.27 -0.48"]}, "references": {"Li_Zn(-1)": "One Li lies on a 4-fold site of Zn, with 4 O at 1.97 to 1.98 Å.", "S_O(0)": "One S lies on a 4-fold site of O, with 4 Zn at 2.24 to 2.25 Å."}, "primitive_cell_Å": ["3.2354 0.0000 0.0000", "-1.6177 2.8020 0.0000", "0.0000 0.0000 5.2115"], "supercell_matrix": [[2, 4, -1], [1, -3, -1], [-4, -3, -1]], "nearest_image_Å": 12.4}, "run_times": ["r²SCAN relaxation in VASP, with core levels and a triplet's single point, 3 runs (140 atoms): 583 to 739 s each on 16 vCPUs (AMD EPYC).", "r²SCAN relaxation of the perfect cell in VASP, with core levels (140 atoms): 606 s on 16 vCPUs (AMD EPYC).", "r²SCAN single point in VASP, and its Bader charges in critic2, 4 runs (140 atoms): 331 to 575 s each on 16 vCPUs (AMD EPYC).", "r²SCAN single points without a core hole and with each, in VASP, from a semilocal warm-up, 5 runs (140 atoms): 457 to 1,267 s each on 16 vCPUs (AMD EPYC, Intel Xeon).", "HSE06 single point without a core hole, in VASP, from a semilocal warm-up, 4 runs (140 atoms): 999 to 1,536 s each on 16 vCPUs (AMD EPYC, Intel Xeon).", "HSE06 single point with a core hole, in VASP, from a semilocal warm-up, 7 runs (140 atoms): 1,057 to 1,996 s each on 16 vCPUs (AMD EPYC, Intel Xeon).", "PBEsol single points without a core hole and with each, in VASP, from a semilocal warm-up, 5 runs (140 atoms): 369 to 560 s each on 16 vCPUs (AMD EPYC).", "PBEsol single point without a core hole, in VASP, from a semilocal warm-up (140 atoms): 241 s on 16 vCPUs (AMD EPYC)."]}